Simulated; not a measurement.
{"material": "amorphous Sn₆₈In₃₂ oxide", "family": "amorphous oxide semiconductors", "design": {"base": "Sn", "second": "In", "second_percent": 32, "third": null, "third_percent": 0, "fourth": null, "fourth_percent": 0}, "nominal_atomic_percent": {"In": 11.27, "O": 64.79, "Sn": 23.94}, "method": "One cell of this glass, which learned potentials quenched from the melt and DFT then relaxed. One cell's values scatter about the glass's. Springs kept the hot anions from pairing. So fast a quench leaves more disorder than a real glass has, and the composition may really crystallise or unmix. VASP then calculated the cells in r²SCAN+rVV10 at one k-point, without spin. A cell counts as relaxed if no force is over 0.15 eV/Å. A learned potential proposes how the ions follow a strain or a field, and directions in which it slides are pinned. That can leave one cell's modulus a fifth too high. The moduli are Voigt's averages, an upper bound. Neighbours are counted within 1.32 times the cation's usual distance to its three nearest anions, and their means are over the cations. The mean bond length averages each kind of bond's median. The formation energy is from the elements' crystals and molecules, whose runs had their own cutoff and k-meshes, with no correction. The electrons' responses are plain r²SCAN's. The spectrum is of independent electrons on a finer mesh, with the empty bands raised by HSE06's shift. Tauc's line is fitted where α is 30,000 to 200,000 per cm, and no gap is given where it ends well below the cells' lowest transitions. The index is at 633 nm, from ε∞ in a finite field, with that spectrum's dispersion.", "check_against_measurements": {"summary": "Against measurements on dense films and bulk glasses of oxides and oxynitrides, this method's mean error, and its root-mean-square error in a change, were: density 1% low and 5% (45 cases); Young's modulus 18% low and 21% (29 cases); index 1% high and 3% (34 cases); dielectric constant κ 3% low and 37% (76 cases); Tauc gap 13% low and 23% (31 cases, and 1 with no value). Over amorphous materials of all sorts, they were 1% high and 2% for 50 bond lengths, and 1% high and 13% for 53 coordination numbers. No formation energy or thermal conductivity was compared.", "properties": {"density": {"bar": "met", "least_change_taken_as_resolved": "12%"}, "Young's modulus": {"bar": "missed, with an error in a change of 21% (23% among films), against a bar of 11% and 64% for predicting no change", "least_change_taken_as_resolved": "26%"}, "refractive index": {"bar": "missed, with an error in a change of 4.1% among films, against a bar of 3.5% and 19% for predicting no change", "least_change_taken_as_resolved": "7%"}, "dielectric constant κ": {"bar": "missed, with an error in a change of 37% (45% among films), against a bar of 15% and 90% for predicting no change", "least_change_taken_as_resolved": "57%"}, "mean bond length": {"bar": "missed, with an error in a change of 2.7% among films, against a bar of 2% and 22% for predicting no change", "least_change_taken_as_resolved": "4%"}, "mean coordination number": {"bar": "missed, with an error in a change of 13% (15% among films), against a bar of 10% and 69% for predicting no change", "least_change_taken_as_resolved": "17%"}}}, "atoms_in_the_cell": {"In": 12, "O": 66, "Sn": 24}, "density_g_per_cm3": 6.836, "youngs_modulus_gpa": 110.701, "mean_coordination": 5.917, "mean_bond_length_angstrom": 2.105, "formation_energy_ev_per_atom": -1.77, "bulk_modulus_gpa": 119.406, "shear_modulus_gpa": 41.138, "failures": [], "structure_from_the_learned_potential": {"cubic_cell_side_angstrom": 10.876, "positions_angstrom": {"In": [[0.341, 3.332, 6.834], [2.104, 4.672, 9.248], [4.88, 1.793, 4.066], [8.376, 3.154, 4.085], [0.77, 3.966, 1.481], [4.879, 10.122, 5.958], [1.501, 7.189, 1.316], [0.606, 1.156, 9.422], [7.168, 7.207, 10.154], [10.044, 9.269, 10.352], [7.953, 5.079, 7.017], [1.855, 10.871, 6.343]], "O": [[6.121, 3.837, 0.76], [2.006, 2.636, 8.44], [1.251, 10.008, 10.043], [3.393, 10.373, 1.561], [7.326, 3.081, 7.154], [9.57, 0.019, 2.702], [3.064, 4.645, 0.184], [9.302, 1.491, 5.202], [10.575, 8.3, 1.216], [8.279, 9.703, 5.093], [5.754, 8.126, 5.421], [10.29, 2.606, 2.794], [4.829, 1.394, 6.724], [2.214, 3.082, 2.709], [3.161, 10.758, 8.065], [4.019, 8.016, 7.8], [6.431, 3.066, 4.668], [4.965, 9.48, 9.924], [7.785, 1.937, 10.718], [7.668, 1.721, 2.463], [9.249, 8.972, 7.448], [8.269, 0.549, 8.136], [5.413, 6.03, 9.858], [8.224, 4.612, 9.074], [9.686, 7.267, 9.433], [1.204, 4.507, 5.245], [9.755, 7.292, 3.741], [5.888, 7.253, 1.142], [9.518, 4.239, 5.724], [10.14, 2.604, 8.499], [3.125, 7.928, 0.168], [4.151, 5.554, 2.674], [1.417, 8.1, 8.073], [3.882, 1.623, 10.609], [0.6, 7.035, 5.839], [0.152, 5.24, 8.253], [5.937, 1.32, 9.308], [6.241, 10.634, 1.308], [4.535, 2.004, 2.113], [0.126, 10.164, 4.885], [1.179, 5.617, 2.86], [2.868, 9.084, 5.577], [6.381, 9.726, 7.31], [5.869, 5.339, 6.4], [1.173, 2.123, 0.374], [3.88, 3.393, 5.061], [3.431, 6.337, 4.97], [9.909, 0.449, 10.697], [9.852, 3.624, 0.41], [1.192, 1.843, 5.583], [4.39, 8.551, 3.007], [5.979, 0.035, 4.277], [4.644, 3.661, 8.266], [1.453, 0.408, 2.769], [0.202, 0.135, 7.566], [8.134, 8.729, 2.461], [7.859, 9.185, 10.175], [8.888, 6.73, 6.262], [0.73, 5.625, 0.036], [3.012, 5.657, 7.646], [9.175, 4.927, 3.152], [8.428, 6.195, 0.597], [1.447, 8.393, 3.108], [3.415, 0.358, 4.681], [6.896, 7.077, 8.024], [6.818, 6.089, 3.737]], "Sn": [[7.524, 8.28, 6.407], [6.728, 10.388, 9.112], [9.311, 1.775, 1.171], [10.567, 5.637, 4.532], [3.965, 1.768, 8.589], [4.964, 6.191, 7.975], [0.107, 1.202, 4.032], [4.859, 9.053, 1.034], [10.463, 7.294, 7.578], [9.775, 5.295, 10.132], [2.785, 9.787, 3.443], [8.169, 2.474, 8.829], [5.428, 3.345, 6.421], [4.832, 5.292, 0.764], [9.393, 10.783, 6.488], [10.354, 9.067, 3.118], [5.857, 1.856, 0.597], [8.216, 6.67, 2.515], [2.755, 4.595, 3.948], [2.705, 1.453, 1.426], [5.08, 6.917, 3.957], [2.502, 7.304, 6.496], [7.483, 10.544, 3.074], [2.887, 9.072, 9.286]]}}, "structure_relaxed_by_dft": {"cubic_cell_side_angstrom": 10.867, "positions_angstrom": {"In": [[0.332, 3.337, 6.828], [2.117, 4.654, 9.239], [4.866, 1.794, 4.077], [8.366, 3.168, 4.08], [0.76, 3.959, 1.488], [4.878, 10.106, 5.957], [1.502, 7.178, 1.31], [0.604, 1.159, 9.415], [7.177, 7.197, 10.141], [10.042, 9.262, 10.338], [7.942, 5.074, 7.004], [1.859, 0.002, 6.337]], "O": [[6.106, 3.82, 0.743], [2.0, 2.628, 8.423], [1.261, 10.001, 10.047], [3.388, 10.352, 1.555], [7.309, 3.075, 7.151], [9.558, 0.013, 2.691], [3.06, 4.637, 0.194], [9.297, 1.499, 5.195], [10.561, 8.286, 1.213], [8.264, 9.715, 5.094], [5.753, 8.113, 5.42], [10.283, 2.609, 2.789], [4.822, 1.392, 6.712], [2.209, 3.067, 2.717], [3.162, 10.749, 8.06], [4.024, 8.03, 7.787], [6.425, 3.065, 4.665], [4.965, 9.474, 9.918], [7.775, 1.926, 10.715], [7.655, 1.72, 2.467], [9.253, 8.971, 7.445], [8.266, 0.553, 8.133], [5.403, 6.031, 9.845], [8.21, 4.616, 9.063], [9.671, 7.255, 9.426], [1.2, 4.512, 5.246], [9.746, 7.307, 3.743], [5.894, 7.237, 1.147], [9.502, 4.242, 5.711], [10.123, 2.607, 8.495], [3.129, 7.907, 0.162], [4.16, 5.531, 2.677], [1.417, 8.098, 8.072], [3.87, 1.608, 10.6], [0.595, 7.035, 5.832], [0.151, 5.237, 8.239], [5.93, 1.325, 9.295], [6.239, 10.628, 1.303], [4.533, 1.982, 2.117], [0.127, 10.155, 4.884], [1.18, 5.615, 2.857], [2.863, 9.073, 5.566], [6.385, 9.722, 7.304], [5.854, 5.344, 6.385], [1.175, 2.131, 0.368], [3.87, 3.4, 5.067], [3.429, 6.327, 4.969], [9.907, 0.446, 10.692], [9.833, 3.612, 0.406], [1.188, 1.85, 5.581], [4.392, 8.524, 3.007], [5.952, 0.017, 4.26], [4.626, 3.659, 8.266], [1.44, 0.387, 2.756], [0.205, 0.138, 7.564], [8.09, 8.719, 2.46], [7.861, 9.179, 10.169], [8.885, 6.729, 6.253], [0.731, 5.612, 0.036], [3.012, 5.67, 7.65], [9.18, 4.931, 3.133], [8.427, 6.18, 0.596], [1.459, 8.379, 3.098], [3.395, 0.364, 4.675], [6.899, 7.081, 8.013], [6.832, 6.074, 3.748]], "Sn": [[7.528, 8.279, 6.397], [6.725, 10.383, 9.109], [9.301, 1.766, 1.174], [10.558, 5.644, 4.522], [3.959, 1.765, 8.581], [4.966, 6.213, 7.962], [0.114, 1.207, 4.027], [4.867, 9.041, 1.038], [10.456, 7.29, 7.575], [9.77, 5.282, 10.12], [2.797, 9.769, 3.44], [8.154, 2.476, 8.828], [5.416, 3.349, 6.42], [4.83, 5.288, 0.761], [9.385, 10.787, 6.487], [10.373, 9.066, 3.108], [5.852, 1.839, 0.606], [8.211, 6.675, 2.508], [2.748, 4.59, 3.945], [2.7, 1.445, 1.426], [5.086, 6.89, 3.965], [2.497, 7.3, 6.485], [7.479, 10.536, 3.082], [2.893, 9.066, 9.282]]}}, "run_times": ["melt and quench on the learned potential PET-MAD-S 1.6 (with VASP's single points, to correct its pressure), 6 runs (97 to 102 atoms): 2,075 to 6,012 s each on 16 vCPUs (AMD EPYC, Intel Xeon).", "r²SCAN+rVV10 relaxation in VASP, 6 runs (97 to 102 atoms): 522 to 4,725 s each on 16 vCPUs (AMD EPYC, Intel Xeon).", "r²SCAN response to a field in VASP, 4 runs (97 to 102 atoms): 1,651 to 3,161 s each on 16 vCPUs (AMD EPYC, Intel Xeon).", "r²SCAN+rVV10 force constants in VASP, 4 runs (97 to 102 atoms): 882 to 1,417 s each on 16 vCPUs (AMD EPYC).", "r²SCAN+rVV10 elastic constants in VASP, 6 runs (97 to 102 atoms): 1,193 to 2,845 s each on 16 vCPUs (AMD EPYC, Intel Xeon).", "HSE06 levels in VASP, 4 runs (97 to 102 atoms): 212 to 578 s each on 16 vCPUs (AMD EPYC, Intel Xeon).", "r²SCAN optical spectrum in VASP, 4 runs (97 to 102 atoms): 1,387 to 3,097 s each on 16 vCPUs (AMD EPYC)."]}